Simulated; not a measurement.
{"material": "amorphous Ti₆₈Nb₁₈Al₁₄ oxide", "nominal_atomic_percent": {"Al": 4.64, "Nb": 5.96, "O": 66.89, "Ti": 22.52}, "how_its_cells_were_made": "The learned potential PET-MAD-S 1.6 cooled 6 melts of about 98 atoms (starting temperature 3000 to 3300 K) at 67 to 73 K/ps, with its pressure corrected to DFT's, to 45% of their starting temperature, and then to 300 K in a few ps. VASP, in r²SCAN+rVV10 without spin, then relaxed each glass's atoms and volume at 0 K. Springs kept the hot anions from pairing. So fast a quench leaves more disorder than a real glass has, and the composition may really crystallise or unmix.", "cell": "Number 2 of 6. One cell's values scatter about the glass's.", "atoms_in_the_cell": {"Al": 5, "Nb": 5, "O": 64, "Ti": 22}, "structure": {"method": "A learned potential's quench, last relaxed in r²SCAN+rVV10 by our DFT code.", "cubic_cell_side_angstrom": 10.249, "positions_angstrom": {"Al": [[3.03, 4.57, 0.73], [7.44, 9.02, 4.17], [0.08, 3.49, 0.0], [1.74, 1.74, 1.3], [4.75, 1.99, 0.91]], "Nb": [[0.14, 7.68, 0.65], [3.23, 5.5, 3.8], [2.79, 9.98, 3.39], [9.74, 3.97, 4.71], [6.14, 7.18, 1.53]], "O": [[2.44, 5.68, 1.95], [2.16, 6.83, 7.59], [7.62, 6.79, 8.07], [2.84, 8.14, 3.67], [5.0, 6.77, 8.01], [6.4, 8.02, 5.42], [0.62, 2.55, 4.2], [4.54, 7.53, 0.48], [0.05, 4.96, 9.01], [6.72, 5.56, 6.08], [1.94, 7.4, 0.11], [9.75, 9.38, 0.91], [5.82, 2.85, 5.29], [9.49, 7.54, 9.21], [0.9, 7.95, 5.49], [1.42, 0.69, 10.14], [9.87, 1.02, 6.38], [5.82, 1.75, 2.53], [9.78, 2.36, 9.02], [6.25, 2.67, 10.09], [3.92, 1.76, 9.38], [0.62, 3.67, 6.36], [6.62, 5.71, 0.11], [4.53, 0.82, 7.15], [9.61, 5.38, 3.34], [8.52, 8.73, 6.85], [3.83, 3.83, 3.49], [7.17, 8.29, 0.24], [5.42, 0.25, 0.48], [7.51, 4.21, 8.49], [3.18, 2.46, 5.65], [7.03, 0.12, 5.37], [6.38, 8.8, 2.7], [9.56, 5.87, 5.94], [9.15, 6.22, 0.98], [3.78, 5.38, 9.63], [6.21, 9.46, 7.99], [3.32, 1.6, 2.11], [0.97, 9.33, 7.85], [8.67, 7.76, 4.38], [1.81, 3.4, 0.43], [8.63, 3.95, 0.43], [3.5, 9.01, 8.73], [4.57, 6.68, 2.76], [0.65, 7.61, 2.54], [8.71, 0.11, 8.72], [3.13, 9.38, 1.59], [8.27, 0.08, 3.13], [6.98, 5.91, 2.65], [4.02, 5.72, 5.5], [8.04, 1.11, 0.8], [7.26, 1.86, 7.62], [4.45, 0.34, 4.38], [8.36, 3.42, 5.84], [8.37, 3.35, 3.3], [5.09, 3.71, 7.8], [1.98, 0.04, 5.26], [4.03, 8.47, 6.16], [0.02, 2.28, 1.48], [4.55, 3.77, 0.94], [1.11, 0.39, 2.69], [1.84, 1.63, 7.62], [2.48, 4.1, 7.92], [1.5, 5.5, 4.51]], "Ti": [[6.71, 0.34, 1.84], [0.14, 6.99, 4.18], [8.47, 5.7, 9.43], [9.58, 0.64, 1.97], [1.36, 1.77, 5.74], [8.11, 6.99, 6.18], [4.65, 2.28, 4.18], [8.3, 4.72, 2.18], [3.54, 2.55, 7.61], [3.11, 7.6, 1.74], [2.03, 8.64, 6.65], [7.91, 2.22, 9.34], [5.3, 9.82, 6.07], [5.19, 6.8, 6.25], [4.72, 0.03, 8.95], [8.28, 0.41, 6.81], [1.13, 5.07, 7.44], [3.46, 7.11, 8.95], [5.54, 4.36, 9.56], [0.54, 0.71, 8.63], [7.84, 8.6, 8.78], [6.81, 3.72, 6.71]]}}, "density": {"method": "The volume that VASP's r²SCAN+rVV10 gave after the learned potential's quench.", "known_error": "It was 4% from the measured density (root mean square) in 45 oxide glasses and dense films.", "g_per_cm3": 4.13}, "thermal_conductivity": {"method": "Calculated by the harmonic theory of Allen and Feldman, in r²SCAN+rVV10 without spin, by our plane-wave PAW DFT code. That relaxed the cell's atoms again at its volume, to 0.003 eV/Å, and found its force constants by perturbation theory, at 500 eV and Γ. They were interpolated to 4×4×4 wavevectors, with the long-ranged forces of the Born charges. A mode's diffusivity sums its couplings to the others by the heat flux, and we gave that sum's delta function a Gaussian's standard deviation of 1.3 meV, which is four spacings of the lower half of the modes. The modes have Bose–Einstein statistics, and the structure is frozen at every temperature. Anharmonicity, the long free paths of sound waves, any electrons' heat and a film's interfaces are left out.", "known_error": "It usually reads low, and it failed its check on films. For about 55 bulk oxide glasses at room temperature, it gave a median 0.8 of the measured value, and 0.65 to 1.1 for eight in ten. About a quarter of those were measured as diffusivities, which we multiplied by our own heat capacities. For 19 oxide and nitride films the median was 0.8 too, but that range was 0.5 to 1.6, and it predicted the changes between one laboratory's films no better than assuming none. In–Zn and In–Ga–Zn oxides read 0.45 to 0.75, and no oxide of Hf or Zr could be checked. Other temperatures are nearly unchecked, and the cold values can be much lower still, as Si₃N₄'s was at 100 K.", "cautions": ["Some of these results are doubtful; see the notes after them."], "at_300_k_w_per_m_k": 1.2, "along_x_y_and_z_at_300_k_w_per_m_k": [1.29, 1.16, 1.14], "by_temperature_w_per_m_k": {"100 K": 0.525, "150 K": 0.778, "200 K": 0.966, "250 K": 1.1, "300 K": 1.2, "400 K": 1.32, "500 K": 1.4, "600 K": 1.44}, "notes_on_the_results": {"cautions": ["In this cell, some interpolated modes away from Γ are imaginary, and are left out."]}}, "dielectric_response": {"method": "Perturbation theory in r²SCAN+rVV10 by our DFT code, on a shifted 2×2×2 mesh, with the ions' part from the harmonic modes at Γ. One soft mode can dominate that part in a cell.", "known_error": "These weren't themselves checked against measurements. In 356 oxide cells both constants were a median 2% above those of a method in VASP, whose static constant erred by about 25% against measured oxides. That one was 1.6 to 1.8 times too high for five of nine films with much La or Zr, and only 0.4 to 0.6 of the four highest measured constants, those of Nb₂O₅, SrTa₂O₆, LaLuO₃ and a bismuth borate.", "electronic_dielectric_constant": 5.34, "static_dielectric_constant": 35.5, "mean_born_charges_e": {"Al": 3.24, "Nb": 6.57, "O": -2.58, "Ti": 5.27}}, "run_times": ["r²SCAN+rVV10 relaxation, perturbation theory with a field and Allen–Feldman sums in our DFT code (96 atoms): 445 s on 16 vCPUs (AMD EPYC)."]}